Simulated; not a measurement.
{"formula": "CsI", "space_group": "Pm-3m", "property": "the band gap in LAK, TASK, mTASK or HLE17, semilocal stand-ins for a hybrid", "method": {"name": "a meta-GGA made for gaps, starting from the crystal as relaxed in r²SCAN+rVV10", "program": "VASP 6.6.1", "settings": {"functional": "LAK"}, "run_in": "LAK", "in_general": "Each meta-GGA is self-consistent on the ground state's structure and magnetic order, without spin–orbit coupling. In our tests against measured gaps, mean errors for s–p semiconductors and wide-gap insulators were: TASK +0.1 and −0.5 eV, mTASK +0.4 and +0.5, LAK −0.2 and −2.4, HLE17 −0.3 and −1.7, and r²SCAN −0.6 and −2.5. All were low for oxides with empty d shells, and TASK averaged −0.7 in oxides and fluorides. VASP gives the levels, and our own scripts find the band edges. Any check in GPAW calls Libxc through a wrapper of our own for LAK and HLE17, and makes some of its PAW files afresh."}, "structure": {"cell": {"a": 4.537}, "sites": [["Cs", "1a", 0, 0, 0], ["I", "1b", 0.5, 0.5, 0.5]], "relaxed_in": "r²SCAN+rVV10", "starting_structure": "a measured one from the Crystallography Open Database"}, "values": {"band_gap_in_LAK_in_eV": 4.51, "excess_of_the_least_direct_gap_over_the_band_gap_in_LAK_in_eV": 0.08}, "notes_on_the_results": {"notes": ["Band gap in LAK, by VASP, on the structure that r²SCAN+rVV10 gave: 4.51 eV, indirect, from M to Γ. The least direct gap is 4.59 eV, at Γ.", "Band gap in r²SCAN+rVV10 itself, by our DFT code in the ground state: 4.53 eV, indirect, from M to Γ."]}, "run_times": {"this_calculation": ["VASP, LAK ground state and band-edge search (2 atoms, 5×5×5 k-mesh): 34 s on 16 vCPUs (AMD EPYC)."]}}